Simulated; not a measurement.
{"material": "amorphous Zr₀.₆Al₀.₄O₁.₈ on monolayer WS₂", "family": "amorphous insulators on monolayer channels", "design": {"channel": "WS2", "host": "Zr", "guest": "Al", "share": 0.4, "nitrogen": 0}, "what": "one periodic stack of amorphous Zr₀.₆Al₀.₄O₁.₈ and monolayer WS₂, with two interfaces", "formula": "Al16W12Zr24H8O76S24", "method": "A stack is periodic, with one perfect trigonal prismatic sheet of 12 formula units between the two faces of a film of the insulator. The film was melted and quenched alone by the learned potential PET-MAD, with every mass set to 25 u, and four hydrogens on each face, which extra anions balance (two H₂O in an oxide). Restraints kept it within 21 Å, the anions apart, and each hydrogen on an anion near its face. That potential, with D3's dispersion, laid the sheet on the film and set the stack's height. Then r²SCAN+rVV10 relaxed its atoms for up to about eight steps at Γ, and r²SCAN at one other k-point lined up the sheet and the film's middle by the potentials at their atoms. The insulator's edges are medians over 6 cells of the glass alone, which PET-MAD quenched and r²SCAN relaxed. They are from PBE0 with 1/ε∞ of exact exchange, in one snapshot of PET-MAD's zero-point and 300 K vibrations. The sheet is cut from the 2H crystal, as r²SCAN+rVV10 relaxes that. Its edges are the free sheet's in HSE06, each moved as spin–orbit coupling moves r²SCAN's. The code is our DFT code, but for the crystal, the spin–orbit shifts and the glass's ε∞, which are VASP's.", "check_against_measurements": {"summary": "This method failed its check, against 20 barriers for holes by photoemission on MoS₂ and WS₂ of one or more layers. A change of insulator was 1.31 eV off (root mean square), where 0.5 was allowed and predicting no change gives 1.28. The values were 1.0 eV off, and the worst, one each of TiO₂ and ZnO, 2.5 eV. Three changes of channel on silica were 0.95 eV off, against 0.57. Six conduction edges by internal photoemission were from 0.4 eV too low to 1.4 eV too high. These figures are from before hydrogen was tethered to the anions in the melt. The channel's gap, which the barrier for electrons subtracts, is unchecked, as are the density, the permittivity and the bonds.", "properties": {}}, "caveats": ["The barriers rest on the dipoles of the film's faces, which the potential and the assumed amount of hydrogen set, and the standard errors leave that out. The potential feels no long-range field, and nothing keeps a film unpolarised. So a stack's barriers are for the film's middle, between faces whose own can differ by 2 eV. An insulator that is grown on a sheet may meet it quite differently, and its screening of the sheet's gap isn't included.", "A stack has a gap if r²SCAN gives it over 0.3 eV at its one k-point. The others are averaged in, and the mean is unsound if they are the majority.", "By our own rule, a cell is partly crystallised if its cations' strongest Bragg peak is over half a perfect crystal's. Glassy ones have 0.15 to 0.4 of it, and some lie between.", "The hybrid's gaps of these glasses can miss those of real films by about 2 eV either way. Silica's is 9.9 eV against a measured 8.9 (Afanas'ev and Stesmans, 2000).", "The quick quench leaves defects in some films, such as molecules of water, or silicon with under four anions."], "against_photoemission": "This very pair wasn't compared. In the check's ZrO₂ on monolayer WS₂, the barrier for holes is 0.57 eV below one group's measured value. This design may miss by another amount.", "this_stack": {"electron_barrier_ev": 1.371, "hole_barrier_ev": 2.617, "r2scan_gap_at_one_k_point_ev": 2.477}, "mean_of_all_stacks": {"electron_barrier_ev": 1.717, "hole_barrier_ev": 2.273, "percent_with_a_gap": 100.0}, "partly_crystallised": false, "strongest_bragg_peak_of_the_cations": 0.396, "closest_pair_across_without_hydrogen": {"atoms": "S–O", "angstrom": 2.95}, "hydrogens_on_no_anion": 0, "quench_ps": 13.8, "structure_from_learned_potential": {"lattice_angstrom": [[10.97, 0.0, 0.0], [-5.485, 9.5, 0.0], [0.0, 0.0, 25.231]], "sites_fractional": [["W", 0.1821, 0.6748, 0.065], ["S", 0.85, 0.3412, 0.003], ["S", 0.8484, 0.3412, 0.1264], ["W", 0.3492, 0.0079, 0.0651], ["S", 0.0158, 0.6745, 0.003], ["S", 0.0154, 0.675, 0.1264], ["W", 0.1822, 0.1742, 0.0659], ["S", 0.8485, 0.8415, 0.0034], ["S", 0.8489, 0.8411, 0.1273], ["W", 0.3496, 0.5075, 0.0652], ["S", 0.0162, 0.1739, 0.0041], ["S", 0.015, 0.1749, 0.1277], ["W", 0.5155, 0.8409, 0.0654], ["S", 0.182, 0.5073, 0.0034], ["S", 0.1829, 0.5079, 0.1261], ["W", 0.5156, 0.3408, 0.065], ["S", 0.1824, 0.0082, 0.0036], ["S", 0.1827, 0.0072, 0.1273], ["W", 0.6821, 0.6742, 0.0653], ["S", 0.3481, 0.34, 0.0035], ["S", 0.35, 0.3411, 0.1273], ["W", 0.8489, 0.0077, 0.0656], ["S", 0.5157, 0.6745, 0.0034], ["S", 0.5155, 0.6744, 0.1272], ["W", 0.6823, 0.174, 0.0645], ["S", 0.3491, 0.8412, 0.0033], ["S", 0.3482, 0.8413, 0.127], ["W", 0.8492, 0.5081, 0.0649], ["S", 0.5152, 0.1742, 0.0028], ["S", 0.517, 0.1749, 0.1259], ["W", 0.0152, 0.8412, 0.065], ["S", 0.6822, 0.5076, 0.0032], ["S", 0.6825, 0.507, 0.127], ["W", 0.0154, 0.3402, 0.0652], ["S", 0.6827, 0.0068, 0.0033], ["S", 0.682, 0.0087, 0.1271], ["Zr", 0.2999, 0.2567, 0.3656], ["O", 0.9235, 0.976, 0.6766], ["O", 0.4068, 0.0898, 0.4792], ["Zr", 0.6752, 0.2114, 0.7583], ["O", 0.8714, 0.3784, 0.4342], ["Zr", 0.5509, 0.538, 0.4481], ["Zr", 0.7753, 0.3438, 0.6123], ["Zr", 0.804, 0.1417, 0.3091], ["O", 0.2542, 0.3668, 0.3188], ["O", 0.1718, 0.8152, 0.4234], ["O", 0.4876, 0.0219, 0.7292], ["Zr", 0.2901, 0.8914, 0.4943], ["O", 0.376, 0.8052, 0.5585], ["Al", 0.2643, 0.3667, 0.5534], ["O", 0.497, 0.284, 0.3551], ["O", 0.2095, 0.9819, 0.5582], ["O", 0.399, 0.0717, 0.6349], ["O", 0.1066, 0.7145, 0.5243], ["O", 0.2622, 0.0927, 0.3152], ["O", 0.8724, 0.1234, 0.4737], ["O", 0.4299, 0.8576, 0.4537], ["O", 0.1447, 0.1367, 0.6093], ["Al", 0.0399, 0.9775, 0.5695], ["O", 0.9669, 0.4942, 0.644], ["O", 0.7107, 0.4866, 0.6452], ["O", 0.9514, 0.7146, 0.7028], ["Zr", 0.8155, 0.0709, 0.654], ["Al", 0.2665, 0.4838, 0.45], ["O", 0.3523, 0.5312, 0.5164], ["O", 0.6082, 0.3772, 0.46], ["O", 0.1938, 0.596, 0.4463], ["O", 0.822, 0.1996, 0.5838], ["O", 0.4379, 0.6306, 0.4216], ["Al", 0.3132, 0.6269, 0.7363], ["O", 0.7242, 0.0025, 0.7408], ["O", 0.0619, 0.7729, 0.2951], ["O", 0.6619, 0.5568, 0.3832], ["O", 0.9241, 0.6007, 0.3831], ["O", 0.1915, 0.9195, 0.7354], ["Al", 0.5459, 0.8935, 0.7218], ["O", 0.6617, 0.1222, 0.827], ["O", 0.565, 0.5691, 0.6993], ["Zr", 0.9463, 0.0002, 0.427], ["O", 0.3907, 0.2799, 0.6559], ["O", 0.1939, 0.1477, 0.7296], ["Zr", 0.0155, 0.5945, 0.4555], ["O", 0.7602, 0.2342, 0.6806], ["O", 0.9353, 0.8541, 0.3739], ["O", 0.5303, 0.2764, 0.7531], ["Al", 0.732, 0.4762, 0.5136], ["O", 0.8815, 0.4924, 0.5465], ["O", 0.1454, 0.0856, 0.4055], ["O", 0.7343, 0.7885, 0.4403], ["O", 0.8819, 0.1129, 0.3778], ["O", 0.8427, 0.6383, 0.4719], ["Zr", 0.0098, 0.6697, 0.5944], ["O", 0.3126, 0.4423, 0.617], ["Al", 0.634, 0.7205, 0.7907], ["Zr", 0.3698, 0.1245, 0.7143], ["O", 0.6349, 0.5655, 0.5288], ["Zr", 0.9903, 0.4073, 0.7189], ["O", 0.4481, 0.1655, 0.2353], ["Al", 0.1268, 0.7499, 0.7098], ["Zr", 0.3994, 0.8901, 0.6294], ["O", 0.18, 0.7738, 0.6423], ["O", 0.971, 0.9385, 0.5], ["O", 0.8699, 0.0514, 0.2599], ["O", 0.8748, 0.0009, 0.5755], ["Zr", 0.5325, 0.5054, 0.628], ["Zr", 0.2011, 0.288, 0.6759], ["O", 0.6021, 0.9464, 0.6488], ["O", 0.3712, 0.283, 0.5463], ["O", 0.3439, 0.9201, 0.3388], ["O", 0.6936, 0.8495, 0.8431], ["O", 0.4859, 0.7313, 0.7677], ["O", 0.6243, 0.3113, 0.5544], ["Zr", 0.4738, 0.1162, 0.3083], ["O", 0.3555, 0.3746, 0.4375], ["O", 0.9077, 0.2635, 0.7761], ["O", 0.5727, 0.6937, 0.5954], ["O", 0.1843, 0.5944, 0.3362], ["Al", 0.4873, 0.2511, 0.5063], ["Al", 0.5749, 0.8216, 0.4368], ["O", 0.9852, 0.0312, 0.8027], ["Zr", 0.3458, 0.7654, 0.3813], ["Al", 0.1359, 0.415, 0.3403], ["O", 0.0044, 0.258, 0.6711], ["O", 0.7952, 0.7666, 0.7588], ["O", 0.5546, 0.8597, 0.3702], ["Zr", 0.7453, 0.5659, 0.7254], ["O", 0.1138, 0.3538, 0.409], ["O", 0.9178, 0.7878, 0.5857], ["O", 0.8203, 0.4389, 0.749], ["Al", 0.8286, 0.6922, 0.4038], ["Zr", 0.1427, 0.9085, 0.3521], ["O", 0.8929, 0.1384, 0.8937], ["O", 0.617, 0.0712, 0.264], ["O", 0.6163, 0.5516, 0.8026], ["Zr", 0.7159, 0.3882, 0.3747], ["Zr", 0.7669, 0.7898, 0.531], ["O", 0.1448, 0.6213, 0.7445], ["Al", 0.4574, 0.7014, 0.5481], ["Zr", 0.9918, 0.5676, 0.297], ["Al", 0.9274, 0.2558, 0.4247], ["O", 0.0975, 0.2932, 0.5287], ["Zr", 0.8159, 0.0795, 0.8216], ["Al", 0.9237, 0.1635, 0.5399], ["O", 0.9643, 0.3432, 0.3145], ["O", 0.6005, 0.8147, 0.5076], ["O", 0.2214, 0.4454, 0.726], ["Al", 0.3097, 0.1449, 0.5973], ["Zr", 0.9952, 0.9231, 0.7349], ["O", 0.0319, 0.5356, 0.2248], ["O", 0.3816, 0.759, 0.6883], ["O", 0.7825, 0.4498, 0.3029], ["O", 0.6685, 0.1889, 0.3528], ["H", 0.3662, 0.1734, 0.2286], ["H", 0.0893, 0.5084, 0.2052], ["H", 0.8889, 0.9934, 0.2371], ["H", 0.6043, 0.0401, 0.2277], ["H", 0.5312, 0.4618, 0.8038], ["H", 0.075, 0.117, 0.8037], ["H", 0.7357, 0.8341, 0.8739], ["H", 0.864, 0.1856, 0.9184]]}, "structure_after_r2scan": {"lattice_angstrom": [[10.97, 0.0, 0.0], [-5.485, 9.5, 0.0], [0.0, 0.0, 25.231]], "sites_fractional": [["W", 0.197, 0.6584, 0.0692], ["S", 0.8651, 0.3253, 0.0066], ["S", 0.8627, 0.3238, 0.1309], ["W", 0.3645, 0.9916, 0.0688], ["S", 0.0309, 0.6586, 0.0067], ["S", 0.0305, 0.6595, 0.131], ["W", 0.1979, 0.1582, 0.0695], ["S", 0.8636, 0.8248, 0.0069], ["S", 0.8645, 0.8249, 0.1314], ["W", 0.3643, 0.4914, 0.0693], ["S", 0.0316, 0.158, 0.0075], ["S", 0.0308, 0.158, 0.1317], ["W", 0.5305, 0.8244, 0.0689], ["S", 0.1975, 0.4914, 0.0072], ["S", 0.1974, 0.4917, 0.1313], ["W", 0.5314, 0.3246, 0.0692], ["S", 0.1978, 0.9923, 0.0069], ["S", 0.198, 0.9913, 0.1314], ["W", 0.6974, 0.6579, 0.0693], ["S", 0.3644, 0.3248, 0.0072], ["S", 0.365, 0.325, 0.1315], ["W", 0.8641, 0.9915, 0.0692], ["S", 0.5307, 0.6575, 0.007], ["S", 0.531, 0.6584, 0.1314], ["W", 0.6975, 0.1577, 0.0681], ["S", 0.3638, 0.8244, 0.0068], ["S", 0.3642, 0.825, 0.1313], ["W", 0.8644, 0.492, 0.069], ["S", 0.5306, 0.1583, 0.0064], ["S", 0.5323, 0.1573, 0.1306], ["W", 0.031, 0.8253, 0.0688], ["S", 0.6974, 0.4915, 0.007], ["S", 0.6979, 0.4913, 0.1316], ["W", 0.0307, 0.3245, 0.0693], ["S", 0.6975, 0.9904, 0.0064], ["S", 0.6967, 0.9916, 0.131], ["Zr", 0.277, 0.2535, 0.3621], ["O", 0.9613, 0.9933, 0.6615], ["O", 0.4043, 0.0725, 0.4946], ["Zr", 0.6914, 0.2396, 0.7592], ["O", 0.8365, 0.3724, 0.4365], ["Zr", 0.5007, 0.5296, 0.4525], ["Zr", 0.7843, 0.3581, 0.6121], ["Zr", 0.7621, 0.1191, 0.3125], ["O", 0.2116, 0.3517, 0.3173], ["O", 0.1721, 0.7997, 0.4187], ["O", 0.5148, 0.0531, 0.7311], ["Zr", 0.2912, 0.8725, 0.4893], ["O", 0.3759, 0.801, 0.551], ["Al", 0.2467, 0.3399, 0.5577], ["O", 0.4742, 0.2869, 0.3565], ["O", 0.1721, 0.9726, 0.5749], ["O", 0.4061, 0.0749, 0.6312], ["O", 0.0991, 0.7346, 0.5217], ["O", 0.2454, 0.0892, 0.3123], ["O", 0.8422, 0.1213, 0.474], ["O", 0.4337, 0.8564, 0.4446], ["O", 0.1465, 0.1798, 0.5997], ["Al", 0.0159, 0.9842, 0.581], ["O", 0.9765, 0.5075, 0.641], ["O", 0.7225, 0.5017, 0.641], ["O", 0.9756, 0.7339, 0.6913], ["Zr", 0.8268, 0.0851, 0.6534], ["Al", 0.1894, 0.4188, 0.4641], ["O", 0.3361, 0.5068, 0.5158], ["O", 0.5862, 0.3807, 0.464], ["O", 0.1525, 0.558, 0.461], ["O", 0.8486, 0.2246, 0.5859], ["O", 0.4313, 0.6353, 0.4099], ["Al", 0.3293, 0.6492, 0.7346], ["O", 0.7465, 0.01, 0.7348], ["O", 0.0415, 0.7637, 0.297], ["O", 0.6386, 0.5613, 0.3911], ["O", 0.8979, 0.5982, 0.3882], ["O", 0.2112, 0.9334, 0.7286], ["Al", 0.5616, 0.9192, 0.7198], ["O", 0.6754, 0.1314, 0.8237], ["O", 0.5791, 0.5837, 0.695], ["Zr", 0.9454, 0.0135, 0.428], ["O", 0.3915, 0.2834, 0.6522], ["O", 0.2083, 0.1586, 0.7264], ["Zr", 0.9954, 0.5918, 0.4593], ["O", 0.7711, 0.2506, 0.6807], ["O", 0.9349, 0.8572, 0.3778], ["O", 0.5449, 0.3014, 0.75], ["Al", 0.7187, 0.4825, 0.5162], ["O", 0.8817, 0.5112, 0.5433], ["O", 0.1457, 0.0816, 0.4053], ["O", 0.7452, 0.8263, 0.4354], ["O", 0.8435, 0.0913, 0.3792], ["O", 0.822, 0.6551, 0.4761], ["Zr", 0.0095, 0.692, 0.5949], ["O", 0.314, 0.4492, 0.6152], ["Al", 0.658, 0.7444, 0.7823], ["Zr", 0.3887, 0.1418, 0.7115], ["O", 0.6258, 0.5641, 0.5407], ["Zr", 0.0002, 0.4264, 0.7167], ["O", 0.4486, 0.2037, 0.2363], ["Al", 0.1526, 0.7651, 0.703], ["Zr", 0.4103, 0.8965, 0.6223], ["O", 0.1946, 0.7719, 0.6345], ["O", 0.9656, 0.9556, 0.5012], ["O", 0.8478, 0.0567, 0.2602], ["O", 0.854, 0.0031, 0.5743], ["Zr", 0.5361, 0.5196, 0.6231], ["Zr", 0.2128, 0.3072, 0.6771], ["O", 0.6116, 0.9647, 0.6469], ["O", 0.3678, 0.2751, 0.5451], ["O", 0.3336, 0.9195, 0.334], ["O", 0.7156, 0.8661, 0.8366], ["O", 0.506, 0.7523, 0.7619], ["O", 0.631, 0.3128, 0.5546], ["Zr", 0.456, 0.1237, 0.3059], ["O", 0.314, 0.3647, 0.4348], ["O", 0.9164, 0.283, 0.7745], ["O", 0.5452, 0.7005, 0.5987], ["O", 0.1559, 0.5814, 0.3422], ["Al", 0.4886, 0.2447, 0.5102], ["Al", 0.5746, 0.8181, 0.4258], ["O", 0.9989, 0.0442, 0.7939], ["Zr", 0.3439, 0.7635, 0.3724], ["Al", 0.0985, 0.3992, 0.3446], ["O", 0.0131, 0.2666, 0.6758], ["O", 0.8167, 0.7887, 0.7481], ["O", 0.5563, 0.8705, 0.3594], ["Zr", 0.7619, 0.5865, 0.7183], ["O", 0.0653, 0.3222, 0.4104], ["O", 0.8909, 0.7847, 0.5845], ["O", 0.8377, 0.4635, 0.7461], ["Al", 0.8076, 0.6991, 0.4064], ["Zr", 0.1332, 0.9044, 0.3519], ["O", 0.9231, 0.1577, 0.8869], ["O", 0.5873, 0.0658, 0.2624], ["O", 0.6433, 0.5777, 0.7964], ["Zr", 0.6895, 0.3921, 0.3786], ["Zr", 0.7637, 0.7901, 0.5258], ["O", 0.1555, 0.6344, 0.7424], ["Al", 0.4347, 0.6775, 0.5456], ["Zr", 0.9647, 0.5588, 0.3021], ["Al", 0.8774, 0.2406, 0.4214], ["O", 0.0945, 0.2925, 0.5174], ["Zr", 0.8342, 0.0969, 0.8175], ["Al", 0.9155, 0.1647, 0.5363], ["O", 0.921, 0.3273, 0.3249], ["O", 0.5645, 0.7451, 0.4958], ["O", 0.2435, 0.4682, 0.7242], ["Al", 0.3004, 0.1423, 0.598], ["Zr", 0.0196, 0.9407, 0.7265], ["O", 0.0138, 0.515, 0.2333], ["O", 0.3844, 0.7951, 0.692], ["O", 0.7561, 0.4526, 0.3066], ["O", 0.6389, 0.1865, 0.3547], ["H", 0.3693, 0.2165, 0.23], ["H", 0.0522, 0.4646, 0.2155], ["H", 0.8692, 0.0121, 0.232], ["H", 0.5801, 0.0463, 0.2249], ["H", 0.5589, 0.4874, 0.7992], ["H", 0.091, 0.1247, 0.8003], ["H", 0.7515, 0.8448, 0.8679], ["H", 0.9301, 0.2125, 0.9174]]}, "definitions": "The barrier for holes is the channel's valence edge less the insulator's, and that for electrons is the insulator's conduction edge less the channel's. By our own rule, the glass's valence edge passes over one filled level for every 20 anions, which in oxides usually puts it 0.2 to 0.7 eV under the highest, and with nitrogen can put it further. Its conduction edge passes over up to as many empty levels that are spread over fewer than ten atoms.", "run_times": ["r²SCAN and HSE06 on the channel in our DFT code, 2 runs (3 to 12 atoms): 22 to 28 s each on 16 vCPUs (AMD EPYC, Intel Xeon).", "melt, quench and vibrations of the glass with PET-MAD, 6 runs (112 atoms): 2,454 to 3,212 s each on 4 vCPUs (AMD EPYC).", "r²SCAN relaxation of the glass in our DFT code, 6 runs (112 atoms): 98 to 473 s each on 16 vCPUs (AMD EPYC, Intel Xeon).", "levels of the glass in our DFT code, once with HSE06 and twice with dielectric-dependent PBE0, 6 runs (112 atoms): 279 to 484 s each on 16 vCPUs (AMD EPYC, Intel Xeon).", "melt and quench of the film with PET-MAD, 16 runs (124 atoms): 737 to 2,290 s each on 4 vCPUs (AMD EPYC, Intel Xeon).", "relaxation of the sheet on the film with PET-MAD and D3, 16 runs (160 atoms): 264 to 735 s each on 4 vCPUs (AMD EPYC, Intel Xeon).", "r²SCAN+rVV10 relaxation of the stack in our DFT code, 16 runs (160 atoms): 63 to 152 s each on 16 vCPUs (AMD EPYC, Intel Xeon)."]}